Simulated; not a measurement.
{"formula": "CaHf(BO3)2", "space_group": "R-3", "property": "electric field gradients and quadrupole couplings", "method": {"name": "r²SCAN", "program": "dft", "known_error": "In our tests on 74 crystals, 83 quadrupole couplings of various elements lay typically 10% from the measured ones, and within 25% four times in five, though small ones can be far off."}, "notes": ["The gradients are for atoms at rest. Vzz is the tensor's principal value of largest size. A coupling is the size of eQVzz/h, for the isotope's tabulated quadrupole moment Q (Stone, IAEA, INDC(NDS)-0833, 2021).", "Spin–orbit coupling is left out, which can move the gradients at and beside Hf. In our tests it moved some heavy elements' by next to nothing, and Bi's in Bi₂Se₃ by over half.", "The remaining notes are on the crystal's structure and ground state.", "The gap in r²SCAN is typically 20 to 30% too narrow, by our tests."], "caution": "Some of these results are doubtful; see the notes after them.", "values": {"sites": {"Ca": {"Vzz_1e21_V_per_m2": -1.3, "asymmetry": 0.0, "isotope": "43Ca", "quadrupole_coupling_size_MHz": 1.28, "highest_NQR_line_MHz": 0.275}, "Hf": {"Vzz_1e21_V_per_m2": -7.27, "asymmetry": 0.0, "isotope": "177Hf", "quadrupole_coupling_size_MHz": 593, "highest_NQR_line_MHz": 127}, "B": {"Vzz_1e21_V_per_m2": 2.74, "asymmetry": 0.0, "Vzz_axis": "along c", "isotope": "11B", "quadrupole_coupling_size_MHz": 2.69, "highest_NQR_line_MHz": 1.35}, "O": {"Vzz_1e21_V_per_m2": -5.6, "asymmetry": 1.0, "isotope": "17O", "quadrupole_coupling_size_MHz": 3.46, "highest_NQR_line_MHz": 0.917}}}, "structure": {"cell": {"a": 4.924, "c": 16.055}, "sites": [["Ca", "3a", 0, 0, 0], ["Hf", "3b", 0, 0, 0.5], ["B", "6c", 0, 0, 0.243], ["O", "18f", 0.0381, 0.4064, 0.9102]], "relaxed_in": "r²SCAN", "starting_structure": "a calculated one, made by putting other elements into a structure from the Materials Project or the Crystallography Open Database and relaxing it with the learned potential PET-OMat"}, "ground_state": {"method": "r²SCAN", "program": "dft", "energy_above_hull_meV_per_atom": 0, "magnetic_order": "none"}, "notes_on_the_results": {"notes": ["By Löwdin's projections, B's p orbital along the axis of Vzz holds 0.51 electrons, and the two across it 0.64 each on average. These counts move charge from anions to cations, so they compare only between sites with like neighbours, and to about 0.03 electron. In our tests an imbalance of under 0.2 electron followed the gradient poorly.", "Where the asymmetry is near 1, Vzz's sign and axis say little."]}, "run_times": {"this_property": ["r²SCAN single point with electric field gradients (10 atoms, 432 k-points): 9 s on 4 vCPUs (AMD EPYC).", "r²SCAN single point (10 atoms, 432 k-points): 11 s on 4 vCPUs (AMD EPYC).", "Together these used 80 vCPU-seconds."]}}